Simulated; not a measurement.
{"material": "amorphous Hf₀.₇Sm₀.₃O₁.₈₅ on GaN", "family": "amorphous insulators on GaN and silicon carbide", "design": {"channel": "GaN", "host": "Hf", "guest": "Sm", "share": 0.3, "nitrogen": 0}, "what": "one periodic stack of amorphous Hf₀.₇Sm₀.₃O₁.₈₅ and GaN(0001), with two interfaces", "formula": "Ga120Hf24Sm10H18N120O72", "method": "Quenched from the melt with the learned potential PET-MAD, and partly relaxed in r²SCAN (our DFT code) with the channel's inner planes held. The barriers use this stack's line-up, HSE06 edges for the channel, and dielectric-dependent PBE0 edges for the vibrating glass. The channel is two mirrored halves, whose backs are capped with hydrogen and face each other across a gap.", "check_against_measurements": {"summary": "Barriers for holes were compared with 18 photoemission values from three groups, mostly of simple oxides on GaN. A change of insulator within one group's values was 0.63 eV off, against 1.03 eV for predicting no change, but among the metal oxides alone it was hardly better than predicting no change. Barriers for electrons failed the same check (1.6 eV off, no better than no change), and oxynitrides, the interface's own dipole and the other properties are unchecked.", "properties": {"barrier for holes": {"bar": "missed, with an error in a change of 0.63 eV, where 0.5 was allowed and predicting no change gives 1.03", "least_change_taken_as_resolved": "0.65 eV"}}, "failed": {"barrier for electrons": "an error in a change of 1.63 eV, against a bar of 0.50 and 1.60 for predicting no change"}}, "known_limit": "Against 12 measured cases on GaN and SiC, ten of this method's conduction edges were within about 0.8 eV, as often high as low. MgO's was about 3 eV too low, and that of an oxide of Al and Ti 1.5 eV too high. So a change in the barrier for electrons between insulators was no better than predicting none. Where our DFT code holds a lanthanide's 4f shell in the core, it uses pslibrary's PAW files with an added f projector. That projector was set by agreement with VASP, so a repeat in VASP isn't wholly independent.", "caveats": ["The learned potential treated Sm as Y. DFT has Sm with its 4f shell in the core, so the edges leave out any 4f levels.", "By our own rule, a cell is partly crystallised if its cations' strongest Bragg peak is over half a perfect crystal's. Glassy ones have 0.15 to 0.4 of it, and some lie between.", "The hybrid's gaps of these glasses can miss those of real films by about 2 eV either way. Silica's is 9.9 eV against a measured 8.9 (Afanas'ev and Stesmans, 2000), and MgO's barriers on GaN are 2.3 eV for holes and 0.1 for electrons, against a measured 1.2 and 2.8 (Supardan and colleagues, 2019)."], "against_photoemission": "This very pair wasn't compared. In the check's HfO₂ on GaN, the barrier for holes is 0.31 eV above the median of 2 series of measurements (whose values span 1.3 eV). This design may miss by another amount.", "quench_ps": 13.8, "partly_crystallised": false, "strongest_bragg_peak_of_the_cations": 0.332, "barriers_ev": {"electrons": 1.73, "holes": 1.156}, "r2scan_gap_at_one_k_point_ev": 2.376, "largest_force_left_ev_angstrom": 0.05, "structure_from_learned_potential": {"lattice_angstrom": [[9.567, 5.524, 0.0], [-9.567, 5.524, 0.0], [0.0, 0.0, 44.559]], "sites_fractional": [["Ga", 0.0032, 0.5045, 0.6305], ["Ga", 0.1697, 0.8422, 0.6302], ["Ga", 0.0015, 0.0064, 0.6288], ["Ga", 0.1742, 0.342, 0.63], ["Ga", 0.3362, 0.6763, 0.6291], ["Ga", 0.3428, 0.1802, 0.6303], ["Ga", 0.5052, 0.5096, 0.6287], ["Ga", 0.6757, 0.8443, 0.6297], ["Ga", 0.504, 0.0052, 0.6279], ["Ga", 0.6695, 0.3389, 0.6294], ["Ga", 0.838, 0.674, 0.6295], ["Ga", 0.8409, 0.174, 0.6287], ["N", 0.1671, 0.6731, 0.6159], ["N", 0.3384, 0.0096, 0.6155], ["N", 0.1724, 0.1736, 0.6158], ["N", 0.3378, 0.5095, 0.6152], ["N", 0.5065, 0.8403, 0.6148], ["N", 0.507, 0.3432, 0.6149], ["N", 0.6722, 0.6755, 0.6152], ["N", 0.8379, 0.0084, 0.6141], ["N", 0.6716, 0.1727, 0.6156], ["N", 0.8364, 0.5039, 0.6154], ["N", 0.004, 0.8401, 0.6151], ["N", 0.0062, 0.3404, 0.6151], ["Ga", 0.1662, 0.6672, 0.5718], ["Ga", 0.3335, 0.0012, 0.5716], ["Ga", 0.1676, 0.1676, 0.5718], ["Ga", 0.3335, 0.501, 0.5715], ["Ga", 0.5011, 0.8339, 0.5712], ["Ga", 0.5009, 0.3344, 0.5713], ["Ga", 0.6676, 0.6679, 0.5715], ["Ga", 0.8337, 0.0008, 0.5709], ["Ga", 0.6676, 0.1676, 0.5714], ["Ga", 0.8339, 0.5004, 0.5717], ["Ga", 0.0006, 0.8341, 0.5715], ["Ga", 0.0012, 0.3346, 0.5715], ["N", 0.0, 0.5, 0.557], ["N", 0.1667, 0.8333, 0.557], ["N", 0.0, 0.0, 0.557], ["N", 0.1667, 0.3333, 0.557], ["N", 0.3333, 0.6667, 0.557], ["N", 0.3333, 0.1667, 0.557], ["N", 0.5, 0.5, 0.557], ["N", 0.6667, 0.8333, 0.557], ["N", 0.5, 0.0, 0.557], ["N", 0.6667, 0.3333, 0.557], ["N", 0.8333, 0.6667, 0.557], ["N", 0.8333, 0.1667, 0.557], ["Ga", 0.0, 0.5, 0.5131], ["Ga", 0.1667, 0.8333, 0.5131], ["Ga", 0.0, 0.0, 0.5131], ["Ga", 0.1667, 0.3333, 0.5131], ["Ga", 0.3333, 0.6667, 0.5131], ["Ga", 0.3333, 0.1667, 0.5131], ["Ga", 0.5, 0.5, 0.5131], ["Ga", 0.6667, 0.8333, 0.5131], ["Ga", 0.5, 0.0, 0.5131], ["Ga", 0.6667, 0.3333, 0.5131], ["Ga", 0.8333, 0.6667, 0.5131], ["Ga", 0.8333, 0.1667, 0.5131], ["N", 0.1667, 0.6667, 0.4987], ["N", 0.3333, 1.0, 0.4987], ["N", 0.1667, 0.1667, 0.4987], ["N", 0.3333, 0.5, 0.4987], ["N", 0.5, 0.8333, 0.4987], ["N", 0.5, 0.3333, 0.4987], ["N", 0.6667, 0.6667, 0.4987], ["N", 0.8333, 1.0, 0.4987], ["N", 0.6667, 0.1667, 0.4987], ["N", 0.8333, 0.5, 0.4987], ["N", 0.0, 0.8333, 0.4987], ["N", 1.0, 0.3333, 0.4987], ["Ga", 0.1667, 0.6667, 0.4548], ["Ga", 0.3333, 1.0, 0.4548], ["Ga", 0.1667, 0.1667, 0.4548], ["Ga", 0.3333, 0.5, 0.4548], ["Ga", 0.5, 0.8333, 0.4548], ["Ga", 0.5, 0.3333, 0.4548], ["Ga", 0.6667, 0.6667, 0.4548], ["Ga", 0.8333, 1.0, 0.4548], ["Ga", 0.6667, 0.1667, 0.4548], ["Ga", 0.8333, 0.5, 0.4548], ["Ga", 0.0, 0.8333, 0.4548], ["Ga", 1.0, 0.3333, 0.4548], ["N", 0.0, 0.5, 0.4405], ["N", 0.1667, 0.8333, 0.4405], ["N", 0.0, 0.0, 0.4405], ["N", 0.1667, 0.3333, 0.4405], ["N", 0.3333, 0.6667, 0.4405], ["N", 0.3333, 0.1667, 0.4405], ["N", 0.5, 0.5, 0.4405], ["N", 0.6667, 0.8333, 0.4405], ["N", 0.5, 0.0, 0.4405], ["N", 0.6667, 0.3333, 0.4405], ["N", 0.8333, 0.6667, 0.4405], ["N", 0.8333, 0.1667, 0.4405], ["Ga", 0.0, 0.5, 0.3965], ["Ga", 0.1667, 0.8333, 0.3965], ["Ga", 0.0, 0.0, 0.3965], ["Ga", 0.1667, 0.3333, 0.3965], ["Ga", 0.3333, 0.6667, 0.3965], ["Ga", 0.3333, 0.1667, 0.3965], ["Ga", 0.5, 0.5, 0.3965], ["Ga", 0.6667, 0.8333, 0.3965], ["Ga", 0.5, 0.0, 0.3965], ["Ga", 0.6667, 0.3333, 0.3965], ["Ga", 0.8333, 0.6667, 0.3965], ["Ga", 0.8333, 0.1667, 0.3965], ["N", 0.1667, 0.6667, 0.3822], ["N", 0.3333, 1.0, 0.3822], ["N", 0.1667, 0.1667, 0.3822], ["N", 0.3333, 0.5, 0.3822], ["N", 0.5, 0.8333, 0.3822], ["N", 0.5, 0.3333, 0.3822], ["N", 0.6667, 0.6667, 0.3822], ["N", 0.8333, 1.0, 0.3822], ["N", 0.6667, 0.1667, 0.3822], ["N", 0.8333, 0.5, 0.3822], ["N", 0.0, 0.8333, 0.3822], ["N", 1.0, 0.3333, 0.3822], ["H", 0.3333, 1.0, 0.3593], ["H", 0.1667, 0.1667, 0.3593], ["H", 0.3333, 0.5, 0.3593], ["H", 0.5, 0.8333, 0.3593], ["H", 0.6667, 0.6667, 0.3593], ["H", 0.6667, 0.1667, 0.3593], ["H", 0.8333, 0.5, 0.3593], ["H", 0.0, 0.8333, 0.3593], ["H", 1.0, 0.3333, 0.3593], ["Ga", 0.0011, 0.4922, 0.9997], ["Ga", 0.1635, 0.8252, 0.001], ["Ga", 0.9981, 0.9931, 0.9995], ["Ga", 0.1612, 0.324, 0.9977], ["Ga", 0.3372, 0.6661, 0.0027], ["Ga", 0.3299, 0.1616, 0.0006], ["Ga", 0.4955, 0.495, 0.0008], ["Ga", 0.6664, 0.8287, 0.9991], ["Ga", 0.5005, 0.9989, 0.0022], ["Ga", 0.6658, 0.3326, 0.0014], ["Ga", 0.8293, 0.6615, 0.0015], ["Ga", 0.8318, 0.1637, 0.998], ["N", 0.1655, 0.6606, 0.0151], ["N", 0.3301, 0.9944, 0.0142], ["N", 0.1641, 0.1609, 0.014], ["N", 0.3268, 0.4922, 0.0138], ["N", 0.5034, 0.8344, 0.0157], ["N", 0.4961, 0.3278, 0.0152], ["N", 0.6637, 0.6626, 0.015], ["N", 0.8335, 0.9974, 0.0131], ["N", 0.6672, 0.166, 0.0145], ["N", 0.8356, 0.4968, 0.0141], ["N", 0.9974, 0.8276, 0.0149], ["N", 0.9988, 0.3264, 0.0144], ["Ga", 0.1661, 0.6655, 0.0585], ["Ga", 0.3328, 0.9994, 0.0584], ["Ga", 0.1662, 0.1663, 0.0579], ["Ga", 0.3317, 0.4979, 0.058], ["Ga", 0.5012, 0.8337, 0.0589], ["Ga", 0.4995, 0.3327, 0.0586], ["Ga", 0.6663, 0.6667, 0.0584], ["Ga", 0.8334, 0.0, 0.0573], ["Ga", 0.6678, 0.1669, 0.0583], ["Ga", 0.8343, 0.4998, 0.0582], ["Ga", 0.9998, 0.8331, 0.0584], ["Ga", 0.0001, 0.3322, 0.0578], ["N", 0.0, 0.5, 0.0727], ["N", 0.1667, 0.8333, 0.0727], ["N", 0.0, 0.0, 0.0727], ["N", 0.1667, 0.3333, 0.0727], ["N", 0.3333, 0.6667, 0.0727], ["N", 0.3333, 0.1667, 0.0727], ["N", 0.5, 0.5, 0.0727], ["N", 0.6667, 0.8333, 0.0727], ["N", 0.5, 0.0, 0.0727], ["N", 0.6667, 0.3333, 0.0727], ["N", 0.8333, 0.6667, 0.0727], ["N", 0.8333, 0.1667, 0.0727], ["Ga", 0.0, 0.5, 0.1166], ["Ga", 0.1667, 0.8333, 0.1166], ["Ga", 0.0, 0.0, 0.1166], ["Ga", 0.1667, 0.3333, 0.1166], ["Ga", 0.3333, 0.6667, 0.1166], ["Ga", 0.3333, 0.1667, 0.1166], ["Ga", 0.5, 0.5, 0.1166], ["Ga", 0.6667, 0.8333, 0.1166], ["Ga", 0.5, 0.0, 0.1166], ["Ga", 0.6667, 0.3333, 0.1166], ["Ga", 0.8333, 0.6667, 0.1166], ["Ga", 0.8333, 0.1667, 0.1166], ["N", 0.1667, 0.6667, 0.1309], ["N", 0.3333, 1.0, 0.1309], ["N", 0.1667, 0.1667, 0.1309], ["N", 0.3333, 0.5, 0.1309], ["N", 0.5, 0.8333, 0.1309], ["N", 0.5, 0.3333, 0.1309], ["N", 0.6667, 0.6667, 0.1309], ["N", 0.8333, 1.0, 0.1309], ["N", 0.6667, 0.1667, 0.1309], ["N", 0.8333, 0.5, 0.1309], ["N", 0.0, 0.8333, 0.1309], ["N", 1.0, 0.3333, 0.1309], ["Ga", 0.1667, 0.6667, 0.1749], ["Ga", 0.3333, 1.0, 0.1749], ["Ga", 0.1667, 0.1667, 0.1749], ["Ga", 0.3333, 0.5, 0.1749], ["Ga", 0.5, 0.8333, 0.1749], ["Ga", 0.5, 0.3333, 0.1749], ["Ga", 0.6667, 0.6667, 0.1749], ["Ga", 0.8333, 1.0, 0.1749], ["Ga", 0.6667, 0.1667, 0.1749], ["Ga", 0.8333, 0.5, 0.1749], ["Ga", 0.0, 0.8333, 0.1749], ["Ga", 1.0, 0.3333, 0.1749], ["N", 0.0, 0.5, 0.1892], ["N", 0.1667, 0.8333, 0.1892], ["N", 0.0, 0.0, 0.1892], ["N", 0.1667, 0.3333, 0.1892], ["N", 0.3333, 0.6667, 0.1892], ["N", 0.3333, 0.1667, 0.1892], ["N", 0.5, 0.5, 0.1892], ["N", 0.6667, 0.8333, 0.1892], ["N", 0.5, 0.0, 0.1892], ["N", 0.6667, 0.3333, 0.1892], ["N", 0.8333, 0.6667, 0.1892], ["N", 0.8333, 0.1667, 0.1892], ["Ga", 0.0, 0.5, 0.2331], ["Ga", 0.1667, 0.8333, 0.2331], ["Ga", 0.0, 0.0, 0.2331], ["Ga", 0.1667, 0.3333, 0.2331], ["Ga", 0.3333, 0.6667, 0.2331], ["Ga", 0.3333, 0.1667, 0.2331], ["Ga", 0.5, 0.5, 0.2331], ["Ga", 0.6667, 0.8333, 0.2331], ["Ga", 0.5, 0.0, 0.2331], ["Ga", 0.6667, 0.3333, 0.2331], ["Ga", 0.8333, 0.6667, 0.2331], ["Ga", 0.8333, 0.1667, 0.2331], ["N", 0.1667, 0.6667, 0.2475], ["N", 0.3333, 1.0, 0.2475], ["N", 0.1667, 0.1667, 0.2475], ["N", 0.3333, 0.5, 0.2475], ["N", 0.5, 0.8333, 0.2475], ["N", 0.5, 0.3333, 0.2475], ["N", 0.6667, 0.6667, 0.2475], ["N", 0.8333, 1.0, 0.2475], ["N", 0.6667, 0.1667, 0.2475], ["N", 0.8333, 0.5, 0.2475], ["N", 0.0, 0.8333, 0.2475], ["N", 1.0, 0.3333, 0.2475], ["H", 0.3333, 1.0, 0.2704], ["H", 0.1667, 0.1667, 0.2704], ["H", 0.3333, 0.5, 0.2704], ["H", 0.5, 0.8333, 0.2704], ["H", 0.6667, 0.6667, 0.2704], ["H", 0.6667, 0.1667, 0.2704], ["H", 0.8333, 0.5, 0.2704], ["H", 0.0, 0.8333, 0.2704], ["H", 1.0, 0.3333, 0.2704], ["O", 0.7233, 0.0388, 0.7225], ["O", 0.5104, 0.0192, 0.9593], ["O", 0.3212, 0.0543, 0.8484], ["Hf", 0.4663, 0.3824, 0.7033], ["O", 0.8058, 0.5456, 0.8456], ["O", 0.5126, 0.6372, 0.7854], ["O", 0.9891, 0.0061, 0.6696], ["O", 0.0147, 0.9674, 0.9582], ["O", 0.7031, 0.7749, 0.7274], ["O", 0.6585, 0.481, 0.7228], ["Sm", 0.9159, 0.0048, 0.8556], ["Hf", 0.9565, 0.4583, 0.7584], ["O", 0.9909, 0.9246, 0.7259], ["O", 0.955, 0.5999, 0.7291], ["Sm", 0.3119, 0.6035, 0.7601], ["O", 0.1153, 0.6394, 0.7766], ["Hf", 0.4384, 0.2327, 0.8705], ["Hf", 0.3474, 0.8705, 0.6956], ["O", 0.3596, 0.2163, 0.6713], ["O", 0.2634, 0.9464, 0.7274], ["O", 0.1937, 0.8753, 0.6713], ["O", 0.1731, 0.3563, 0.671], ["Hf", 0.1484, 0.1316, 0.9289], ["O", 0.1763, 0.4811, 0.9104], ["Sm", 0.1743, 0.0542, 0.6963], ["Hf", 0.6628, 0.6019, 0.8649], ["O", 0.7413, 0.0287, 0.8421], ["O", 0.8141, 0.6385, 0.9007], ["O", 0.2077, 0.96, 0.7845], ["Hf", 0.9791, 0.3014, 0.9288], ["O", 0.1387, 0.7867, 0.96], ["O", 0.1119, 0.4343, 0.7376], ["Hf", 0.191, 0.0724, 0.8196], ["O", 0.6476, 0.3435, 0.9601], ["O", 0.2381, 0.4201, 0.7904], ["Sm", 0.5154, 0.6979, 0.6966], ["O", 0.039, 0.8906, 0.8388], ["O", 0.8351, 0.1841, 0.9575], ["Hf", 0.6077, 0.0528, 0.8671], ["O", 0.8438, 0.6602, 0.67], ["Hf", 0.9921, 0.7946, 0.9344], ["O", 0.0168, 0.1637, 0.9019], ["Sm", 0.0565, 0.805, 0.75], ["O", 0.3291, 0.2261, 0.7899], ["Sm", 0.3202, 0.4455, 0.8841], ["O", 0.4486, 0.0727, 0.8976], ["Hf", 0.8469, 0.9586, 0.7047], ["O", 0.5867, 0.343, 0.9061], ["O", 0.5927, 0.9256, 0.7835], ["Sm", 0.251, 0.8582, 0.875], ["O", 0.6932, 0.8603, 0.6709], ["O", 0.8527, 0.4563, 0.7955], ["Hf", 0.6438, 0.5114, 0.9346], ["O", 0.6597, 0.9923, 0.9042], ["O", 0.5465, 0.4087, 0.8434], ["Hf", 0.6654, 0.3568, 0.8135], ["O", 0.8188, 0.6553, 0.9593], ["O", 0.2861, 0.2801, 0.8459], ["O", 0.6684, 0.3291, 0.6725], ["O", 0.5841, 0.4498, 0.7874], ["Hf", 0.6757, 0.1638, 0.6956], ["Hf", 0.5323, 0.8738, 0.9358], ["Hf", 0.678, 0.0974, 0.7633], ["O", 0.5379, 0.1124, 0.731], ["O", 0.8881, 0.3634, 0.8973], ["O", 0.881, 0.2416, 0.7735], ["O", 0.029, 0.1072, 0.8125], ["O", 0.7407, 0.7879, 0.8482], ["O", 0.1321, 0.2759, 0.9565], ["Hf", 0.9252, 0.5421, 0.8809], ["O", 0.8515, 0.7098, 0.7766], ["Hf", 0.4968, 0.1772, 0.9371], ["O", 0.5105, 0.0148, 0.6709], ["Hf", 0.3794, 0.1119, 0.7599], ["O", 0.0313, 0.4795, 0.9587], ["O", 0.3251, 0.1478, 0.958], ["Hf", 0.0224, 0.3307, 0.6968], ["O", 0.0068, 0.165, 0.7202], ["O", 0.6541, 0.8283, 0.9585], ["O", 0.0869, 0.6495, 0.8528], ["O", 0.3315, 0.2176, 0.7302], ["Hf", 0.1953, 0.6416, 0.9357], ["Hf", 0.6617, 0.6217, 0.7576], ["O", 0.5018, 0.519, 0.6701], ["O", 0.0688, 0.6882, 0.9089], ["Hf", 0.407, 0.4301, 0.81], ["Sm", 0.5717, 0.8077, 0.8235], ["O", 0.3931, 0.7675, 0.7263], ["O", 0.9838, 0.4817, 0.6722], ["O", 0.6198, 0.229, 0.8501], ["O", 0.3189, 0.256, 0.9035], ["O", 0.1037, 0.9512, 0.905], ["O", 0.3599, 0.7017, 0.9621], ["O", 0.8445, 0.181, 0.6712], ["O", 0.5696, 0.1854, 0.7855], ["Sm", 0.071, 0.2291, 0.7697], ["Sm", 0.9834, 0.6873, 0.8152], ["O", 0.5415, 0.5633, 0.9011], ["O", 0.4966, 0.4911, 0.9603], ["O", 0.4356, 0.517, 0.7292], ["O", 0.4558, 0.5794, 0.8451], ["O", 0.3501, 0.7189, 0.6694], ["Hf", 0.8303, 0.5104, 0.6942], ["O", 0.8317, 0.3317, 0.72], ["O", 0.3527, 0.7858, 0.909], ["O", 0.4509, 0.8829, 0.8503]]}, "structure_after_r2scan": {"lattice_angstrom": [[9.567, 5.524, 0.0], [-9.567, 5.524, 0.0], [0.0, 0.0, 44.559]], "sites_fractional": [["Ga", 0.0012, 0.5014, 0.6299], ["Ga", 0.1666, 0.8394, 0.6297], ["Ga", 0.997, 0.0017, 0.6282], ["Ga", 0.172, 0.3381, 0.6297], ["Ga", 0.3324, 0.6742, 0.6284], ["Ga", 0.3424, 0.1771, 0.6298], ["Ga", 0.5033, 0.5064, 0.6284], ["Ga", 0.673, 0.8411, 0.6292], ["Ga", 0.5018, 0.0022, 0.6276], ["Ga", 0.6677, 0.3364, 0.6291], ["Ga", 0.836, 0.6711, 0.6295], ["Ga", 0.8386, 0.1709, 0.6285], ["N", 0.1638, 0.6707, 0.6153], ["N", 0.3366, 0.0064, 0.6152], ["N", 0.1703, 0.1695, 0.6158], ["N", 0.3356, 0.507, 0.6152], ["N", 0.504, 0.8375, 0.6145], ["N", 0.5057, 0.341, 0.6145], ["N", 0.6706, 0.6728, 0.6151], ["N", 0.8348, 0.0057, 0.6137], ["N", 0.6696, 0.1705, 0.6154], ["N", 0.8346, 0.5015, 0.6153], ["N", 0.001, 0.8368, 0.6147], ["N", 0.0045, 0.3372, 0.6149], ["Ga", 0.1657, 0.667, 0.5715], ["Ga", 0.3334, 0.0009, 0.5715], ["Ga", 0.1673, 0.1671, 0.5718], ["Ga", 0.3334, 0.5008, 0.5715], ["Ga", 0.5009, 0.8337, 0.5711], ["Ga", 0.5008, 0.3342, 0.5711], ["Ga", 0.6676, 0.6677, 0.5715], ["Ga", 0.8333, 0.0005, 0.5707], ["Ga", 0.6673, 0.1674, 0.5713], ["Ga", 0.8336, 0.5002, 0.5716], ["Ga", 0.0001, 0.8334, 0.5713], ["Ga", 0.0009, 0.3341, 0.5714], ["N", 0.0, 0.5, 0.557], ["N", 0.1667, 0.8333, 0.557], ["N", 0.0, 0.0, 0.557], ["N", 0.1667, 0.3333, 0.557], ["N", 0.3333, 0.6667, 0.557], ["N", 0.3333, 0.1667, 0.557], ["N", 0.5, 0.5, 0.557], ["N", 0.6667, 0.8333, 0.557], ["N", 0.5, 0.0, 0.557], ["N", 0.6667, 0.3333, 0.557], ["N", 0.8333, 0.6667, 0.557], ["N", 0.8333, 0.1667, 0.557], ["Ga", 0.0, 0.5, 0.5131], ["Ga", 0.1667, 0.8333, 0.5131], ["Ga", 0.0, 0.0, 0.5131], ["Ga", 0.1667, 0.3333, 0.5131], ["Ga", 0.3333, 0.6667, 0.5131], ["Ga", 0.3333, 0.1667, 0.5131], ["Ga", 0.5, 0.5, 0.5131], ["Ga", 0.6667, 0.8333, 0.5131], ["Ga", 0.5, 0.0, 0.5131], ["Ga", 0.6667, 0.3333, 0.5131], ["Ga", 0.8333, 0.6667, 0.5131], ["Ga", 0.8333, 0.1667, 0.5131], ["N", 0.1667, 0.6667, 0.4987], ["N", 0.3333, 1.0, 0.4987], ["N", 0.1667, 0.1667, 0.4987], ["N", 0.3333, 0.5, 0.4987], ["N", 0.5, 0.8333, 0.4987], ["N", 0.5, 0.3333, 0.4987], ["N", 0.6667, 0.6667, 0.4987], ["N", 0.8333, 1.0, 0.4987], ["N", 0.6667, 0.1667, 0.4987], ["N", 0.8333, 0.5, 0.4987], ["N", 0.0, 0.8333, 0.4987], ["N", 1.0, 0.3333, 0.4987], ["Ga", 0.1667, 0.6667, 0.4548], ["Ga", 0.3333, 1.0, 0.4548], ["Ga", 0.1667, 0.1667, 0.4548], ["Ga", 0.3333, 0.5, 0.4548], ["Ga", 0.5, 0.8333, 0.4548], ["Ga", 0.5, 0.3333, 0.4548], ["Ga", 0.6667, 0.6667, 0.4548], ["Ga", 0.8333, 1.0, 0.4548], ["Ga", 0.6667, 0.1667, 0.4548], ["Ga", 0.8333, 0.5, 0.4548], ["Ga", 0.0, 0.8333, 0.4548], ["Ga", 1.0, 0.3333, 0.4548], ["N", 0.0, 0.5, 0.4405], ["N", 0.1667, 0.8333, 0.4405], ["N", 0.0, 0.0, 0.4405], ["N", 0.1667, 0.3333, 0.4405], ["N", 0.3333, 0.6667, 0.4405], ["N", 0.3333, 0.1667, 0.4405], ["N", 0.5, 0.5, 0.4405], ["N", 0.6667, 0.8333, 0.4405], ["N", 0.5, 0.0, 0.4405], ["N", 0.6667, 0.3333, 0.4405], ["N", 0.8333, 0.6667, 0.4405], ["N", 0.8333, 0.1667, 0.4405], ["Ga", 0.0, 0.5, 0.3965], ["Ga", 0.1667, 0.8333, 0.3965], ["Ga", 0.0, 0.0, 0.3965], ["Ga", 0.1667, 0.3333, 0.3965], ["Ga", 0.3333, 0.6667, 0.3965], ["Ga", 0.3333, 0.1667, 0.3965], ["Ga", 0.5, 0.5, 0.3965], ["Ga", 0.6667, 0.8333, 0.3965], ["Ga", 0.5, 0.0, 0.3965], ["Ga", 0.6667, 0.3333, 0.3965], ["Ga", 0.8333, 0.6667, 0.3965], ["Ga", 0.8333, 0.1667, 0.3965], ["N", 0.1667, 0.6667, 0.3822], ["N", 0.3333, 1.0, 0.3822], ["N", 0.1667, 0.1667, 0.3822], ["N", 0.3333, 0.5, 0.3822], ["N", 0.5, 0.8333, 0.3822], ["N", 0.5, 0.3333, 0.3822], ["N", 0.6667, 0.6667, 0.3822], ["N", 0.8333, 1.0, 0.3822], ["N", 0.6667, 0.1667, 0.3822], ["N", 0.8333, 0.5, 0.3822], ["N", 0.0, 0.8333, 0.3822], ["N", 1.0, 0.3333, 0.3822], ["H", 0.3333, 1.0, 0.3593], ["H", 0.1667, 0.1667, 0.3593], ["H", 0.3333, 0.5, 0.3593], ["H", 0.5, 0.8333, 0.3593], ["H", 0.6667, 0.6667, 0.3593], ["H", 0.6667, 0.1667, 0.3593], ["H", 0.8333, 0.5, 0.3593], ["H", 0.0, 0.8333, 0.3593], ["H", 1.0, 0.3333, 0.3593], ["Ga", 0.0006, 0.4931, 0.0001], ["Ga", 0.1618, 0.8257, 0.0006], ["Ga", 0.997, 0.9922, 0.0004], ["Ga", 0.1611, 0.3244, 0.9986], ["Ga", 0.3365, 0.6674, 0.003], ["Ga", 0.328, 0.1606, 0.0014], ["Ga", 0.4947, 0.4947, 0.0008], ["Ga", 0.6651, 0.8289, 0.9995], ["Ga", 0.4993, 0.9997, 0.0017], ["Ga", 0.6633, 0.3307, 0.001], ["Ga", 0.8283, 0.6614, 0.0018], ["Ga", 0.8319, 0.1639, 0.9984], ["N", 0.1647, 0.6618, 0.0152], ["N", 0.329, 0.9935, 0.0145], ["N", 0.1627, 0.1606, 0.0147], ["N", 0.327, 0.4936, 0.014], ["N", 0.503, 0.8359, 0.0158], ["N", 0.495, 0.3273, 0.0153], ["N", 0.6625, 0.6623, 0.0151], ["N", 0.8326, 0.997, 0.0135], ["N", 0.6666, 0.1659, 0.0145], ["N", 0.8335, 0.4957, 0.0139], ["N", 0.9964, 0.8266, 0.0152], ["N", 0.9987, 0.3275, 0.0147], ["Ga", 0.1659, 0.6659, 0.0585], ["Ga", 0.3327, 0.999, 0.0584], ["Ga", 0.166, 0.1663, 0.0582], ["Ga", 0.3319, 0.4982, 0.058], ["Ga", 0.5012, 0.8343, 0.0589], ["Ga", 0.4994, 0.3327, 0.0586], ["Ga", 0.666, 0.6666, 0.0584], ["Ga", 0.8332, 0.0, 0.0575], ["Ga", 0.6675, 0.1669, 0.0582], ["Ga", 0.8338, 0.4994, 0.0581], ["Ga", 0.9997, 0.8328, 0.0586], ["Ga", 0.0, 0.3323, 0.0579], ["N", 0.0, 0.5, 0.0727], ["N", 0.1667, 0.8333, 0.0727], ["N", 0.0, 0.0, 0.0727], ["N", 0.1667, 0.3333, 0.0727], ["N", 0.3333, 0.6667, 0.0727], ["N", 0.3333, 0.1667, 0.0727], ["N", 0.5, 0.5, 0.0727], ["N", 0.6667, 0.8333, 0.0727], ["N", 0.5, 0.0, 0.0727], ["N", 0.6667, 0.3333, 0.0727], ["N", 0.8333, 0.6667, 0.0727], ["N", 0.8333, 0.1667, 0.0727], ["Ga", 0.0, 0.5, 0.1166], ["Ga", 0.1667, 0.8333, 0.1166], ["Ga", 0.0, 0.0, 0.1166], ["Ga", 0.1667, 0.3333, 0.1166], ["Ga", 0.3333, 0.6667, 0.1166], ["Ga", 0.3333, 0.1667, 0.1166], ["Ga", 0.5, 0.5, 0.1166], ["Ga", 0.6667, 0.8333, 0.1166], ["Ga", 0.5, 0.0, 0.1166], ["Ga", 0.6667, 0.3333, 0.1166], ["Ga", 0.8333, 0.6667, 0.1166], ["Ga", 0.8333, 0.1667, 0.1166], ["N", 0.1667, 0.6667, 0.1309], ["N", 0.3333, 1.0, 0.1309], ["N", 0.1667, 0.1667, 0.1309], ["N", 0.3333, 0.5, 0.1309], ["N", 0.5, 0.8333, 0.1309], ["N", 0.5, 0.3333, 0.1309], ["N", 0.6667, 0.6667, 0.1309], ["N", 0.8333, 1.0, 0.1309], ["N", 0.6667, 0.1667, 0.1309], ["N", 0.8333, 0.5, 0.1309], ["N", 0.0, 0.8333, 0.1309], ["N", 1.0, 0.3333, 0.1309], ["Ga", 0.1667, 0.6667, 0.1749], ["Ga", 0.3333, 1.0, 0.1749], ["Ga", 0.1667, 0.1667, 0.1749], ["Ga", 0.3333, 0.5, 0.1749], ["Ga", 0.5, 0.8333, 0.1749], ["Ga", 0.5, 0.3333, 0.1749], ["Ga", 0.6667, 0.6667, 0.1749], ["Ga", 0.8333, 1.0, 0.1749], ["Ga", 0.6667, 0.1667, 0.1749], ["Ga", 0.8333, 0.5, 0.1749], ["Ga", 0.0, 0.8333, 0.1749], ["Ga", 1.0, 0.3333, 0.1749], ["N", 0.0, 0.5, 0.1892], ["N", 0.1667, 0.8333, 0.1892], ["N", 0.0, 0.0, 0.1892], ["N", 0.1667, 0.3333, 0.1892], ["N", 0.3333, 0.6667, 0.1892], ["N", 0.3333, 0.1667, 0.1892], ["N", 0.5, 0.5, 0.1892], ["N", 0.6667, 0.8333, 0.1892], ["N", 0.5, 0.0, 0.1892], ["N", 0.6667, 0.3333, 0.1892], ["N", 0.8333, 0.6667, 0.1892], ["N", 0.8333, 0.1667, 0.1892], ["Ga", 0.0, 0.5, 0.2331], ["Ga", 0.1667, 0.8333, 0.2331], ["Ga", 0.0, 0.0, 0.2331], ["Ga", 0.1667, 0.3333, 0.2331], ["Ga", 0.3333, 0.6667, 0.2331], ["Ga", 0.3333, 0.1667, 0.2331], ["Ga", 0.5, 0.5, 0.2331], ["Ga", 0.6667, 0.8333, 0.2331], ["Ga", 0.5, 0.0, 0.2331], ["Ga", 0.6667, 0.3333, 0.2331], ["Ga", 0.8333, 0.6667, 0.2331], ["Ga", 0.8333, 0.1667, 0.2331], ["N", 0.1667, 0.6667, 0.2475], ["N", 0.3333, 1.0, 0.2475], ["N", 0.1667, 0.1667, 0.2475], ["N", 0.3333, 0.5, 0.2475], ["N", 0.5, 0.8333, 0.2475], ["N", 0.5, 0.3333, 0.2475], ["N", 0.6667, 0.6667, 0.2475], ["N", 0.8333, 1.0, 0.2475], ["N", 0.6667, 0.1667, 0.2475], ["N", 0.8333, 0.5, 0.2475], ["N", 0.0, 0.8333, 0.2475], ["N", 1.0, 0.3333, 0.2475], ["H", 0.3333, 1.0, 0.2704], ["H", 0.1667, 0.1667, 0.2704], ["H", 0.3333, 0.5, 0.2704], ["H", 0.5, 0.8333, 0.2704], ["H", 0.6667, 0.6667, 0.2704], ["H", 0.6667, 0.1667, 0.2704], ["H", 0.8333, 0.5, 0.2704], ["H", 0.0, 0.8333, 0.2704], ["H", 1.0, 0.3333, 0.2704], ["O", 0.7147, 0.03, 0.7215], ["O", 0.5064, 0.0227, 0.9589], ["O", 0.341, 0.0514, 0.8456], ["Hf", 0.4713, 0.3774, 0.7026], ["O", 0.8023, 0.5302, 0.8467], ["O", 0.5087, 0.6231, 0.786], ["O", 0.9729, 0.993, 0.6686], ["O", 0.0113, 0.9645, 0.9595], ["O", 0.6978, 0.7669, 0.7273], ["O", 0.6617, 0.474, 0.7225], ["Sm", 0.9315, 0.996, 0.8607], ["Hf", 0.9521, 0.4427, 0.7578], ["O", 0.9832, 0.9258, 0.7272], ["O", 0.9565, 0.5887, 0.7287], ["Sm", 0.306, 0.6045, 0.7625], ["O", 0.1096, 0.6235, 0.7774], ["Hf", 0.4428, 0.2237, 0.8698], ["Hf", 0.3398, 0.871, 0.6944], ["O", 0.3668, 0.2142, 0.6706], ["O", 0.2609, 0.9524, 0.7261], ["O", 0.1847, 0.873, 0.6706], ["O", 0.17, 0.3425, 0.6708], ["Hf", 0.1434, 0.1286, 0.9312], ["O", 0.1728, 0.4877, 0.9116], ["Sm", 0.167, 0.0635, 0.6956], ["Hf", 0.6574, 0.5861, 0.8656], ["O", 0.7513, 0.0222, 0.8442], ["O", 0.8108, 0.6296, 0.9016], ["O", 0.2135, 0.9524, 0.7841], ["Hf", 0.9834, 0.3093, 0.93], ["O", 0.1337, 0.79, 0.9594], ["O", 0.1107, 0.4255, 0.7369], ["Hf", 0.1975, 0.0621, 0.8198], ["O", 0.6386, 0.3359, 0.9597], ["O", 0.2328, 0.4095, 0.7922], ["Sm", 0.5036, 0.6913, 0.6963], ["O", 0.0636, 0.879, 0.8415], ["O", 0.8398, 0.1836, 0.958], ["Hf", 0.617, 0.049, 0.8677], ["O", 0.8419, 0.6546, 0.67], ["Hf", 0.9805, 0.7906, 0.9335], ["O", 0.0449, 0.195, 0.902], ["Sm", 0.0512, 0.7987, 0.7493], ["O", 0.3195, 0.2174, 0.7891], ["Sm", 0.3069, 0.4271, 0.8857], ["O", 0.4526, 0.0662, 0.8974], ["Hf", 0.8367, 0.9501, 0.7042], ["O", 0.5897, 0.3416, 0.905], ["O", 0.5905, 0.9147, 0.7819], ["Sm", 0.2556, 0.8443, 0.8709], ["O", 0.6852, 0.8561, 0.6702], ["O", 0.8448, 0.4415, 0.794], ["Hf", 0.6422, 0.5063, 0.935], ["O", 0.6669, 0.9896, 0.9051], ["O", 0.5443, 0.3965, 0.8421], ["Hf", 0.661, 0.3436, 0.8128], ["O", 0.8153, 0.6532, 0.9598], ["O", 0.285, 0.262, 0.8471], ["O", 0.667, 0.326, 0.6721], ["O", 0.5773, 0.4341, 0.7862], ["Hf", 0.6723, 0.1589, 0.6949], ["Hf", 0.5323, 0.8772, 0.9362], ["Hf", 0.6729, 0.0883, 0.7626], ["O", 0.5358, 0.1103, 0.73], ["O", 0.8833, 0.3579, 0.8984], ["O", 0.8764, 0.2268, 0.7725], ["O", 0.0291, 0.085, 0.8138], ["O", 0.7513, 0.7742, 0.8498], ["O", 0.135, 0.2783, 0.9576], ["Hf", 0.9253, 0.5359, 0.8816], ["O", 0.8403, 0.699, 0.7763], ["Hf", 0.483, 0.1757, 0.9358], ["O", 0.5072, 0.0112, 0.6702], ["Hf", 0.3774, 0.1087, 0.7589], ["O", 0.0309, 0.4847, 0.9592], ["O", 0.3137, 0.1391, 0.9595], ["Hf", 0.0207, 0.3255, 0.6963], ["O", 0.0027, 0.1576, 0.718], ["O", 0.6503, 0.8276, 0.959], ["O", 0.0839, 0.6228, 0.8527], ["O", 0.3321, 0.2215, 0.7303], ["Hf", 0.195, 0.6506, 0.9361], ["Hf", 0.6521, 0.6086, 0.7567], ["O", 0.5013, 0.5126, 0.6696], ["O", 0.0704, 0.6972, 0.9077], ["Hf", 0.4059, 0.4215, 0.8098], ["Sm", 0.5853, 0.8024, 0.8237], ["O", 0.3767, 0.7646, 0.7257], ["O", 0.9826, 0.4756, 0.6714], ["O", 0.6269, 0.2227, 0.8499], ["O", 0.3232, 0.2294, 0.9058], ["O", 0.053, 0.9491, 0.9038], ["O", 0.3571, 0.7081, 0.963], ["O", 0.841, 0.1765, 0.6707], ["O", 0.5631, 0.1721, 0.7853], ["Sm", 0.0745, 0.2113, 0.7697], ["Sm", 0.9801, 0.6726, 0.8147], ["O", 0.5365, 0.5519, 0.9017], ["O", 0.4935, 0.4856, 0.9604], ["O", 0.4406, 0.5104, 0.7293], ["O", 0.4582, 0.5672, 0.8457], ["O", 0.3376, 0.7168, 0.6684], ["Hf", 0.8312, 0.5051, 0.6937], ["O", 0.8306, 0.3238, 0.7193], ["O", 0.3565, 0.7821, 0.9089], ["O", 0.4618, 0.8773, 0.8503]]}, "definitions": "The barrier for holes is the channel's valence edge less the insulator's, and that for electrons is the insulator's conduction edge less the channel's. By our own rule, the glass's valence edge passes over one filled level for every 20 anions, which in oxides usually puts it 0.2 to 0.7 eV under the highest, and with nitrogen can put it further. Its conduction edge passes over up to as many empty levels that are spread over fewer than ten atoms.", "run_times": ["r²SCAN and HSE06 on the channel's crystal in our DFT code (4 atoms): 11 s on 16 vCPUs (Intel Xeon).", "melt, quench and vibrations of the glass with PET-MAD, 6 runs (97 atoms): 1,700 to 1,896 s each on 4 vCPUs (AMD EPYC).", "r²SCAN relaxation of the glass in our DFT code, 6 runs (97 atoms): 146 to 876 s each on 16 vCPUs (AMD EPYC, Intel Xeon).", "levels of the glass in our DFT code, once with HSE06 and twice with dielectric-dependent PBE0, 6 runs (97 atoms): 410 to 712 s each on 16 vCPUs (AMD EPYC, Intel Xeon).", "melt and quench of the insulator on the channel with PET-MAD, 10 runs (274 atoms): 777 to 2,277 s each on 16 vCPUs (AMD EPYC, Intel Xeon).", "r²SCAN relaxation of the stack in our DFT code, 10 runs (364 atoms): 471 to 850 s each on 16 vCPUs (AMD EPYC, Intel Xeon)."]}